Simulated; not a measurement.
{"series": "A molecule breaks one of a surface atom's bonds (the etchant: HF; the proton's relay: H₂O; the surface: β-Si₃N₄(0001) with 6.0 NH₂ and 6.0 NH per nm²; the site: 1; the atom's end groups at first: F; the reacting element: Sn; the kind of bond: one to the solid; the earlier steps' gas: HF)", "what_changes": "the number of earlier steps on that atom", "about": "These values are gathered from the members' own records, and the series may have further members that aren't given here. A pair of members is compared in the methods that have both. The methods disagree on it if two put it in opposite orders, each by more than any stated margin, and it's otherwise too close to tell if one is within that margin. Signs are counted likewise. A percentage is null where the mean size is within the margin. Agreement between methods doesn't show that they're right.", "quantities": [{"quantity": "the barrier from the lowest earlier minimum on the surface to the saddle, in eV"}, {"quantity": "the largest rise on the whole way from the reactants to the products, any desorption included, in eV", "methods_and_checks": ["Plane-wave PAW DFT on slabs in VASP 6.6.1, with no zero-point terms. A learned potential proposed the structures, r²SCAN+rVV10 converged them, and any other method is a single point on those. Where 17 saddles from the same search were set against experiments, mostly for small molecules on silicon and metals, r²SCAN+rVV10's energy from the gas was off by 0.38 eV on average (70% of their mean size), and too low in 16. Against seven measured activation energies of eliminations from silanes, halodisilanes and germanes in the gas, r²SCAN+rVV10 with zero-point terms was off by 0.18 eV on average (8%), and missed our mark on the changes between like reactions (0.28 eV off, or about 100% of their mean size). On those molecules ωB97M-V (7%) and CCSD(T) (5%) met our marks. The highest step of one atom's removal didn't predict the measured activation energies of eight whole etches of Si and SiO₂, and missed our mark. Three of those, all by halogens or their atoms, had a stage for which no path to a stable product was found, and the other five were off by 0.8 eV on average (about 80%). These checks, and any counts of repeated searches, are from calculations in our DFT code, another code. The quickest 26 of 28 steps that were searched afresh in both codes had the same sort of outcome, though in one a search found only a part of the path. Their r²SCAN+rVV10 barriers and other energies differed by a mean 0.018 eV (under 2%), and by at most 0.05 eV but for two reaction energies (0.13 and 0.28 eV), whose searches probably found different products. The other 2 weren't compared. RPBE has no dispersion term, so can put a state that dispersion binds, as it does a large adsorbed molecule, far too high. The methods' agreement is therefore also counted without it."]}, {"quantity": "the saddle's energy from the gas, in eV"}, {"quantity": "the adsorption energy, in eV"}, {"quantity": "the reaction energy, in eV", "methods_and_checks": ["Plane-wave PAW DFT on slabs in VASP 6.6.1, with no zero-point terms. A learned potential proposed the structures, r²SCAN+rVV10 converged them, and any other method is a single point on those. Where 17 saddles from the same search were set against experiments, mostly for small molecules on silicon and metals, r²SCAN+rVV10's energy from the gas was off by 0.38 eV on average (70% of their mean size), and too low in 16. Against seven measured activation energies of eliminations from silanes, halodisilanes and germanes in the gas, r²SCAN+rVV10 with zero-point terms was off by 0.18 eV on average (8%), and missed our mark on the changes between like reactions (0.28 eV off, or about 100% of their mean size). On those molecules ωB97M-V (7%) and CCSD(T) (5%) met our marks. The highest step of one atom's removal didn't predict the measured activation energies of eight whole etches of Si and SiO₂, and missed our mark. Three of those, all by halogens or their atoms, had a stage for which no path to a stable product was found, and the other five were off by 0.8 eV on average (about 80%). These checks, and any counts of repeated searches, are from calculations in our DFT code, another code. The quickest 26 of 28 steps that were searched afresh in both codes had the same sort of outcome, though in one a search found only a part of the path. Their r²SCAN+rVV10 barriers and other energies differed by a mean 0.018 eV (under 2%), and by at most 0.05 eV but for two reaction energies (0.13 and 0.28 eV), whose searches probably found different products. The other 2 weren't compared. RPBE has no dispersion term, so can put a state that dispersion binds, as it does a large adsorbed molecule, far too high. The methods' agreement is therefore also counted without it."], "agreement": {"margin": 0.03, "all methods but RPBE": {"on_each_pair's_order": {"agree": 2, "disagree": 0, "too_close_to_tell": 1}}, "all methods": {"on_each_pair's_order": {"agree": 2, "disagree": 1}}, "HSE06-D3(BJ) against r²SCAN+rVV10": {"on_each_pair's_order": {"agree": 2, "disagree": 0, "too_close_to_tell": 1}, "mean_difference": 0.17, "mean_absolute_difference_as_percent_of_the_mean_size": 12.6}, "rev-vdW-DF2 against r²SCAN+rVV10": {"on_each_pair's_order": {"agree": 2, "disagree": 0, "too_close_to_tell": 1}, "mean_difference": 0.0367, "mean_absolute_difference_as_percent_of_the_mean_size": 12.6}, "RPBE against r²SCAN+rVV10": {"on_each_pair's_order": {"agree": 2, "disagree": 1}, "mean_difference": -0.0867, "mean_absolute_difference_as_percent_of_the_mean_size": 48.8}}}]}